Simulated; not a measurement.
{"formula": "Ti3GeC2", "space_group": "P6_3/mmc", "property": "the optical frequencies, with the atoms that move in each", "method": {"name": "lattice dynamics at Γ, starting from the crystal as relaxed in r²SCAN0", "program": "our DFT code", "run_in": "r²SCAN0", "as_run": ["Our DFT code calculated the vibrations at Γ from displacements in r²SCAN0, for the relaxed crystal, in its magnetic order. No second code here has checked a metal's vibrations in a hybrid."], "in_general": "The harmonic frequencies at the zone centre of the primitive cell are calculated in the ground state's own method and magnetic order, for a metal or an insulator. They leave out the longitudinal shift, anharmonicity and the rest of the zone, so they can't show that a crystal is stable. Against 15 or more crystals' measurements, r²SCAN's and HSE06's highest frequency was typically 2 or 3% off, more if soft. Our DFT code gives the force constants, or VASP the forces on displaced atoms, from which our own scripts take them. The scripts impose the crystal's symmetry and the acoustic sum rule, and find the modes."}, "structure": {"cell": {"a": 3.067, "c": 17.713}, "sites": [["Ti", "2a", 0, 0, 0], ["Ti", "4f", "1/3", "2/3", 0.1332], ["Ge", "2b", 0, 0, 0.25], ["C", "4f", "1/3", "2/3", 0.572]], "relaxed_in": "r²SCAN0", "starting_structure": "a calculated one from the Materials Project"}, "values": {"lowest_optical_vibration_at_Γ_in_cm⁻¹": 90, "highest_vibration_at_Γ_without_the_longitudinal_shift_in_cm⁻¹": 712}, "notes_on_the_results": {"notes": ["Our DFT code calculated the vibrations at Γ from displacements in r²SCAN0, for the relaxed crystal, in its magnetic order. No second code here has checked a metal's vibrations in a hybrid.", "Optical vibrations at Γ in cm⁻¹, each with the element that has the largest share of its kinetic energy: 90 (×2, 86% Ti), 94 (×2, 87% Ge), 130 (×2, 69% Ge), 137 (85% Ti), 164 (76% Ge), 194 (×2, 81% Ti), 201 (×2, 93% Ti), 253 (66% Ge), 277 (×2, 99% Ti), 283 (×2, 100% Ti), 285 (74% Ti), 302 (93% Ti), 405 (92% Ti), 424 (90% Ti), 549 (78% C), 590 (82% C), 634 (×2, 86% C), 637 (×2, 86% C), 641 (×2, 93% C), 642 (×2, 93% C), 685 (96% C), 712 (93% C).", "Each element's frequency in cm⁻¹, if one of its atoms moved in every primitive cell, all in step, with the other atoms held, as a root mean square over sites and directions: Ti 289, Ge 153 and C 606. That leaves out the forces between an atom and its own copies, the nearest 3.1 Å away, so an atom that moved alone could be far faster. The root mean square of all the frequencies at Γ, with the three acoustic ones as zero, is 410 cm⁻¹."]}, "run_times": {"this_calculation": ["Our DFT code, r²SCAN0 finite-difference Γ-point phonons with their ground state (12 atoms, 768 k-points, spin-polarised): 2.5 h on 32 vCPUs (Intel Xeon).", "Our DFT code, r²SCAN single point with band energies (12 atoms, 507 k-points, bands at 153 k-points): 6 s on 16 vCPUs (AMD EPYC).", "Together these used 80 vCPU-hours."]}}